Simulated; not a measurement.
{"formula": "CaAg(SeO3)2", "space_group": "C2/c", "property": "relaxed structure and formation energy", "method": {"name": "r²SCAN", "program": "dft", "known_error": "On oxides and halides in our tests, it missed measured formation enthalpies by 0.07 eV per atom and volumes by 1% on average. Its competing phases and elements may have used any of our builds. Put on one zero, their energies agreed within 0.13 meV per atom in nine of ten, but about one magnetic run in fifty ended in another state."}, "notes": ["A learned potential took the relaxation's first steps, and DFT finished it. No distortion of lower symmetry was looked for, except any that an order of spins or orbitals brings, so the crystal may be unstable against one.", "The hull is built from a list of measured and predicted phases of these elements, in the same method. Most of those were relaxed by a learned potential and then loosely by DFT, which in a few left the potential's cell as it was.", "In our tests the cohesive energies of 22 transition metals missed by 0.4 eV per atom on average, and a compound carries its elements' errors in proportion.", "A label such as O1 counts that element's sites, in the structure's order.", "The formation energy is relative to fcc Ag, fcc Ca, trigonal Se and O₂ molecules.", "Our list of phases has no other structure of this formula, so none was compared.", "Its gap is called direct or indirect in the zone of the magnetic cell, which is twice as large as the crystal's primitive cell and folds its bands.", "r²SCAN can choose the wrong magnetic order, or give one to a crystal that really has none."], "caution": "Some of these results are doubtful; see the notes after them.", "structure": {"cell": {"a": 7.729, "b": 5.315, "c": 14.803, "beta": 91.59}, "sites": [["Ag", "4a", 0, 0, 0], ["Ca", "4e", 0, 0.0668, 0.25], ["Se", "8f", 0.1369, 0.4994, 0.1076], ["O", "8f", 0.0324, 0.2179, 0.621], ["O", "8f", 0.038, 0.2958, 0.4035], ["O", "8f", 0.202, 0.4295, 0.2128]], "relaxed_in": "r²SCAN", "before_relaxation": {"source": "a calculated one from the Open Quantum Materials Database", "space_group": "C2/c", "cell": {"a": 7.624, "b": 5.319, "c": 14.771, "beta": 90.95}, "sites": [["Ag", "4a", 0, 0, 0], ["Ca", "4e", 0, 0.0693, 0.25], ["Se", "8f", 0.1403, 0.4998, 0.1074], ["O", "8f", 0.0345, 0.2133, 0.6225], ["O", "8f", 0.0432, 0.3007, 0.4038], ["O", "8f", 0.2051, 0.4237, 0.2137]]}}, "values": {"formation_energy_eV_per_atom": -1.277, "energy_above_hull_meV_per_atom": 64, "cohesive_energy_eV_per_atom": 3.98, "band_gap_eV": 0.9, "gap_is_direct": false, "least_direct_gap_eV": 0.94, "density_g_per_cm3": 4.39, "volume_Å3_per_atom": 15.2, "magnetic_order": "antiferromagnetic", "kind_of_order_is_decided_in_this_method": true, "net_moment_μB_per_formula_unit": 0.0, "dimensions_of_bonding": 3, "is_polar": false, "nearest_neighbours_Å": {"Se–O": 1.67, "Ag–O": 2.14, "Ca–O": 2.46}, "neighbours": {"Ag": "4 O (2 at 2.14 and 2 at 2.15 Å) [AgO₄ square, angles 82 to 98°]", "Ca": "8 O (4 at 2.46, 2 at 2.55 and 2 at 2.59 Å)", "Se": "3 O (1 at 1.67, 1 at 1.72 and 1 at 1.74 Å) [SeO₃ trigonal pyramid]", "O1": "1 Se at 1.72 Å, 1 Ag at 2.14 Å (Se–O–Ag 115°) and 1 Ca at 2.46 Å", "O2": "1 Se at 1.74 Å, 1 Ag at 2.15 Å (Se–O–Ag 114°) and 1 Ca at 2.59 Å", "O3": "1 Se at 1.67 Å and 2 Ca at 2.46 and 2.55 Å"}, "shortest_distances_of_other_pairs_Å": {"Ag–Ca": 3.72}, "lowest_mixture_of_other_formulas": [{"formula": "CaSe2O5", "space_group": "Pbca", "share_of_atoms": 0.4, "formation_energy_eV_per_atom": -1.571, "structure_is_from": "the Materials Project"}, {"formula": "Ag2SeO3", "space_group": "P2_1/c", "share_of_atoms": 0.3, "formation_energy_eV_per_atom": -0.561, "structure_is_from": "the Materials Project"}, {"formula": "CaSeO4", "space_group": "Cmce", "share_of_atoms": 0.3, "formation_energy_eV_per_atom": -1.815, "structure_is_from": "the Materials Project"}], "energy_above_that_mixture_meV_per_atom": 64}, "notes_on_the_results": {"notes": ["Through its 4 O, Ag shares edges with 2 Ca, and corners with 4 Se. Through its 8 O, Ca shares edges with 2 Ag and 2 Se, and corners with 4 Ca and 4 Se. Through its 3 O, Se shares an edge with 1 Ca, and corners with 2 Ag and 2 Ca.", "Without a U, the gap in r²SCAN of a compound with moments on an open d shell can be several times too narrow."]}, "run_times": {"relaxation_and_ground_state": ["The learned potential PET-MAD, first guess at the structure, which DFT may not use (20 atoms): 16 s on 4 vCPUs (AMD EPYC).", "r²SCAN single point, 2 runs (20 atoms): 15 s (64 k-points, light settings) and 20 s (30 k-points, spin-polarised) on 4 vCPUs (AMD EPYC).", "r²SCAN single point, 15 runs (spin-polarised): from 9 s (20 atoms, 64 k-points, light settings) to 31 s (80 atoms, 18 k-points, light settings) on 16 vCPUs (AMD EPYC), summing to 4.5 min.", "r²SCAN relaxation (20 atoms, 64 k-points, spin-polarised, 7 steps): 22 s on 16 vCPUs (AMD EPYC).", "r²SCAN relaxation, 2 runs (spin-polarised, 7 steps): 67 s (40 atoms, 36 k-points) and 74 s (80 atoms, 18 k-points) on 16 vCPUs (AMD EPYC).", "r²SCAN single point, 2 runs (spin-polarised): 63 s (40 atoms, 64 k-points) and 75 s (80 atoms, 32 k-points) on 16 vCPUs (AMD EPYC).", "r²SCAN single point with band energies, 2 runs (40 atoms, 64 k-points, spin-polarised): 1.9 min (bands at 59 k-points) and 2.6 min (bands at 126 k-points) on 16 vCPUs (AMD EPYC).", "Together these used 3.8 vCPU-hours."]}}